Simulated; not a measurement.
{"formula": "PdS2", "space_group": "Pbca", "property": "one free layer's structure and bands, and the energy to peel it off the crystal", "method": {"name": "r²SCAN+rVV10, with HSE06 for the gap that is marked so", "program": "dft", "known_error": "In our tests its exfoliation energies lay within the wide scatter of measurements for three crystals and 35% under the one measurement for a fourth, the gaps of 11 monolayers were on average a fifth narrower than tunnelling spectra give on a substrate (which itself narrows them), and the ionisation energies of three dichalcogenides were within 0.15 eV of the usual values on a substrate, so that with the narrow gaps their affinities came out 0.4 to 0.6 eV too large, while wide-gap BN's ionisation energy was 1.5 eV too small. Those tests were all without HSE06."}, "notes": ["The layer's values leave out spin–orbit coupling.", "The layer was relaxed with about 14 Å of vacuum between its images, keeping its symmetry, and wasn't tested for distortions or unstable vibrations. Its cell is converged to about 0.3% by its stress, with any steps made between relaxations in fixed cells.", "The space group and the ground state are the bulk crystal's, as are the sizes of the errors in the later notes, though their warnings about the method hold for the layer too."], "caution": "Some of these results are doubtful; see the notes after them.", "values": {"exfoliation_energy_meV_per_Å2": 26.3, "exfoliation_energy_meV_per_atom": 134, "layer_band_gap_eV": 1.42, "layer_gap_is_direct": false, "layer_least_direct_gap_eV": 1.86, "layer_valence_top_at": "Γ", "layer_conduction_bottom_at": "S", "layer_band_gap_hse06_eV": 2.25, "layer_ionisation_energy_eV": 5.75, "layer_electron_affinity_eV": 4.33, "layer_magnetic_order": "none", "layer_thickness_between_outermost_nuclei_Å": 1.29, "layer_strain_when_freed_percent": {"least": -1.3, "greatest": -0.6}, "layer_spacing_in_the_crystal_Å": 3.76, "shortest_contact_between_layers_Å": 3.25}, "structure": {"free_layer": {"layer_group_in_its_standard_setting": "p2_1/b11", "cell": {"a": 5.409, "b": 5.526, "gamma": 90.0}, "columns": ["element", "x", "y", "height_Å"], "atoms": [["Pd", 0.0, 0.0, 0.0], ["Pd", 0.5, 0.5, 0.0], ["S", 0.1026, 0.3895, -0.646], ["S", 0.3974, 0.8895, -0.646], ["S", 0.6026, 0.1105, 0.646], ["S", 0.8974, 0.6105, 0.646]], "relaxed_in": "r²SCAN+rVV10"}, "bulk_crystal": {"cell": {"a": 5.479, "b": 5.562, "c": 7.512}, "sites": [["Pd", "4a", 0, 0, 0], ["S", "8c", 0.1049, 0.1104, 0.4175]], "relaxed_in": "r²SCAN+rVV10", "starting_structure": "a measured one from the Crystallography Open Database"}}, "ground_state": {"method": "r²SCAN+rVV10", "program": "dft", "energy_above_hull_meV_per_atom": 0, "magnetic_order": "none"}, "notes_on_the_results": {"notes": ["Where the edges lie is less sure than the gap, since other valleys may come close.", "In HSE06, by the DFT code, at the same positions and without spin–orbit coupling, the layer's gap is 2.25 eV, indirect by 0.43 eV. The crystal's gap in HSE06 is 0.86 eV.", "The shortest contact between the crystal's layers is Pd–S, which may be partly a chemical bond, unlike those in the van der Waals crystals of our tests.", "The remaining notes are on the crystal's structure and ground state.", "Learned potentials relaxed some other structures of this formula and put them higher, and DFT didn't calculate them, so one may still be lower.", "In r²SCAN+rVV10, a gap as narrow as this crystal's is often half the real one, or less."]}, "run_times": {"this_property": ["r²SCAN+rVV10 single point, 8 runs (12 atoms, 900 k-points): 22 to 82 s each on 16 vCPUs, summing to 6.5 min.", "r²SCAN+rVV10 single point, 2 runs (6 atoms, cell with vacuum): 14 s (20 k-points) and 23 s (100 k-points) on 4 vCPUs (AMD EPYC).", "r²SCAN+rVV10 relaxation in a fixed cell, 4 runs (6 atoms, 100 k-points, cell with vacuum): from 18 s to 36 s (both of those: 4 steps) on 16 vCPUs, summing to 2.0 min.", "r²SCAN+rVV10 single point with band energies (6 atoms, 20 k-points, bands at 56 k-points, cell with vacuum): 9 s on 16 vCPUs (Intel Xeon).", "r²SCAN+rVV10 single point with band energies, 5 runs (6 atoms, 20 k-points, cell with vacuum): from 19 s (bands at 7 k-points) to 30 s (bands at 45 k-points) on 4 vCPUs (Intel Xeon), summing to 2.0 min.", "HSE06 single point with band energies (6 atoms, 36 k-points, bands at 6 k-points): 2.2 min on 32 vCPUs (Intel Xeon).", "HSE06 single point with band energies (12 atoms, 64 k-points, bands at 4 k-points): 53 s on 16 vCPUs (AMD EPYC).", "HSE06 single point (12 atoms, 64 k-points): 48 s on 16 vCPUs (AMD EPYC).", "Together these used 4.1 vCPU-hours."]}}